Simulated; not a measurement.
{"formula": "CaAg3F12", "space_group": "R-3c", "property": "band gap", "method": {"name": "HSE06, without phonons or spin–orbit coupling", "program": "dft", "known_error": "In our tests HSE06 and r²SCAN disagreed on which magnets are half-metals, as on Co₂MnSi and Co₂FeSi, and we have no test of one spin's gap against measurement."}, "notes": ["HSE06 exaggerates a metal's splitting of the spins, and can make a half-metal of one that really has no such gap, or no moments.", "The calculation keeps the crystal's symmetry, so it could miss a gap that needs orbitals or charges to order, or atoms to pair.", "The remaining notes are on the crystal's structure and ground state.", "Without a U, r²SCAN can turn an insulating oxide or halide with moments into a metal.", "r²SCAN can give a metal moments that are too large, or that the real one lacks, and can choose the wrong order."], "structure": {"cell": {"a": 11.001, "c": 15.202}, "sites": [["Ag", "18e", 0.3463, 0, 0.25], ["Ca", "6b", 0, 0, 0], ["F", "36f", 0.0343, 0.5111, 0.9145], ["F", "36f", 0.0686, 0.1932, 0.5805]], "relaxed_in": "r²SCAN", "starting_structure": "a calculated one from the Alexandria database"}, "values": {"band_gap_eV": 0.0, "gap_of_one_spin_eV": 4.14}, "ground_state": {"method": "r²SCAN", "program": "dft", "energy_above_hull_meV_per_atom": 96, "band_gap_eV": 0.0, "magnetic_order": "ferromagnetic", "kind_of_order_is_decided_in_this_method": false}, "notes_on_the_results": {"notes": ["The bands touch, cross or nearly do, so any gap is under 0.05 eV.", "The band edges aren't followed once the gap has closed, so how far the bands overlap or have crossed is unknown.", "It is a half-metal in HSE06: the majority spin has a gap of 4.14 eV, with the Fermi level about 0.9 eV above the gap's lower edge.", "In r²SCAN it is a half-metal too.", "The remaining notes are on the crystal's structure and ground state.", "The ground state's Fermi level lies less than 0.1 eV below a gap of about 2.1 eV, with 2 holes between them for every 32 atoms."]}, "run_times": {"this_property": ["HSE06 single point with band energies, 3 runs (32 atoms, 32 k-points, spin-polarised): from 2.8 min (bands at 4 k-points) to 7.2 min (bands at 19 k-points) on 32 vCPUs (Intel Xeon), summing to 15 min.", "PBEsol+U single point (32 atoms, 9 k-points, spin-polarised): 15 s on 4 vCPUs (Intel Xeon).", "HSE06 single point (32 atoms, 32 k-points, spin-polarised): 3.0 min on 16 vCPUs (Intel Xeon).", "Together these used 8.7 vCPU-hours."]}}